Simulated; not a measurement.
{"formula": "LaBiO2S", "space_group": "P3m1", "property": "relaxed structure and formation energy", "method": {"name": "r²SCAN", "program": "dft", "known_error": "On oxides and halides in our tests, it missed measured formation enthalpies by 0.07 eV per atom and volumes by 1% on average. Its competing phases and elements may have used any of our builds. Put on one zero, their energies agreed within 0.13 meV per atom in nine of ten, but about one magnetic run in fifty ended in another state."}, "notes": ["A learned potential took the relaxation's first steps, and DFT finished it. No distortion of lower symmetry was looked for, except any that an order of spins or orbitals brings, so the crystal may be unstable against one.", "The values with spin–orbit coupling rest on a further run, with no atom moved. All the others leave it out. In our tests on four compounds of Pb, formation energies lay 0.12 eV per atom below measured enthalpies on average without the coupling, and 0.03 below with it.", "The hull is built from a list of measured and predicted phases of these elements, in the same method. Most of those were relaxed by a learned potential and then loosely by DFT, which in a few left the potential's cell as it was.", "Without spin–orbit coupling, which lowers free atoms of Tl, Pb, Bi and Po, the cohesive energy is too high.", "A label such as O1 counts that element's sites, in the structure's order.", "Our list of phases has no other structure of this formula, so none was compared.", "Without spin–orbit coupling, the gap in r²SCAN of a compound of Pb, Bi or Po can be far wider than the real one, as it is in PbTe and Bi₂Te₃.", "With spin–orbit coupling a gap in r²SCAN is usually too narrow, so it needn't be nearer the real one than the gap without."], "structure": {"cell": {"a": 4.018, "c": 6.871}, "sites": [["La", "1a", 0, 0, 0], ["Bi", "1b", "1/3", "2/3", 0.4392], ["O", "1a", 0, 0, 0.3504], ["O", "1b", "1/3", "2/3", 0.1002], ["S", "1c", "2/3", "1/3", 0.7193]], "relaxed_in": "r²SCAN", "before_relaxation": {"source": "a calculated one from the Open Quantum Materials Database", "space_group": "P3m1", "cell": {"a": 4.001, "c": 6.845}, "sites": [["La", "1a", 0, 0, 0], ["Bi", "1b", "1/3", "2/3", 0.4448], ["O", "1a", 0, 0, 0.3512], ["O", "1b", "1/3", "2/3", 0.0954], ["S", "1c", "2/3", "1/3", 0.7197]]}}, "values": {"formation_energy_eV_per_atom": -2.215, "energy_above_hull_meV_per_atom": 55, "cohesive_energy_eV_per_atom": 5.18, "band_gap_eV": 2.93, "gap_is_direct": false, "least_direct_gap_eV": 3.28, "density_g_per_cm3": 7.12, "volume_Å3_per_atom": 19.22, "magnetic_order": "none", "formation_energy_with_spin_orbit_eV_per_atom": -2.122, "band_gap_with_spin_orbit_eV": 2.2, "least_direct_gap_with_spin_orbit_eV": 2.56, "dimensions_of_bonding": 3, "is_polar": true, "nearest_neighbours_Å": {"Bi–O": 2.33, "La–O": 2.41, "Bi–S": 3.01}, "neighbours": {"La": "4 O (1 at 2.41 and 3 at 2.42 Å) and 3 S at 3.02 Å", "Bi": "4 O (1 at 2.33 and 3 at 2.40 Å) and 3 S at 3.01 Å", "O1": "3 Bi at 2.40 Å and 1 La at 2.41 Å", "O2": "1 Bi at 2.33 Å and 3 La at 2.42 Å", "S": "3 Bi at 3.01 Å and 3 La at 3.02 Å"}, "shortest_distances_of_other_pairs_Å": {"La–Bi": 3.81}, "lowest_mixture_of_other_formulas": [{"formula": "La2O2(SO4)", "space_group": "C2/c", "share_of_atoms": 0.45, "formation_energy_eV_per_atom": -2.959, "structure_is_from": "the Materials Project"}, {"formula": "LaBiOS2", "space_group": "P4/nmm", "share_of_atoms": 0.333, "formation_energy_eV_per_atom": -1.949, "structure_is_from": "the Materials Project"}, {"formula": "Bi", "share_of_atoms": 0.133}, {"formula": "La2O2S", "space_group": "P-3m1", "share_of_atoms": 0.083, "formation_energy_eV_per_atom": -3.46, "structure_is_from": "the Materials Project"}], "energy_above_that_mixture_meV_per_atom": 55}, "notes_on_the_results": {"notes": ["Through its 4 O and 3 S, La shares edges with 6 La and 6 Bi, and corners with 3 Bi. Through its 4 O and 3 S, Bi shares edges with 6 La and 6 Bi, and corners with 3 La.", "The formation energy is relative to double hcp La, rhombohedral Bi, O₂ molecules and orthorhombic S₈.", "No moments survive from a start with parallel spins.", "The band gap is indirect, from K to a point near k = (0.18, 0, 0.09). The least direct gap lies at a point near k = (0.18, 0, 0.09). Here k is in the reciprocal axes of the conventional cell."]}, "run_times": {"relaxation_and_ground_state": ["The learned potential PET-MAD, first guess at the structure, which DFT may not use (5 atoms): 13 s on 4 vCPUs (AMD EPYC).", "r²SCAN single point, 2 runs (5 atoms): 5 s (75 k-points) and 8 s (144 k-points, spin-polarised) on 4 vCPUs (AMD EPYC).", "r²SCAN relaxation, 2 runs (5 atoms): 9 s (450 k-points, 2 steps) and 11 s (144 k-points, 6 steps) on 4 vCPUs (AMD EPYC).", "r²SCAN single point with band energies, 2 runs (5 atoms, 144 k-points): 8 s (bands at 32 k-points) and 12 s (bands at 83 k-points) on 4 vCPUs (AMD EPYC).", "r²SCAN+SOC single point with band energies (5 atoms, 75 k-points, bands at 11 k-points): 10 s on 4 vCPUs (AMD EPYC).", "r²SCAN+SOC single point with band energies (5 atoms, 75 k-points, with a search for the band edges over many further k-points): 5 s on 16 vCPUs (AMD EPYC).", "Together these used 6.4 vCPU-minutes."]}}